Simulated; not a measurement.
{"formula": "LiSrBiS3", "space_group": "P2_1/m", "property": "electric field gradients and quadrupole couplings", "method": {"name": "r²SCAN", "program": "dft", "known_error": "In our tests on 74 crystals, 83 quadrupole couplings of various elements lay typically 10% from the measured ones, and within 25% four times in five, though small ones can be far off."}, "notes": ["The gradients are for atoms at rest. Vzz is the tensor's principal value of largest size. A coupling is the size of eQVzz/h, for the isotope's tabulated quadrupole moment Q (Stone, IAEA, INDC(NDS)-0833, 2021, and for Bi arXiv:2503.19488). A site's number counts its element's sites in the structure's order. The gradients are calculated with harder PAW data than usual, which can change the gradients at elements other than Bi by about a tenth.", "Spin–orbit coupling is left out, which can move the gradients at and beside Bi. In our tests it moved some heavy elements' by next to nothing, and Bi's in Bi₂Se₃ by over half.", "The remaining notes are on the crystal's structure and ground state.", "Without spin–orbit coupling, the gap in r²SCAN of a compound of Pb, Bi or Po can be far wider than the real one, as it is in PbTe and Bi₂Te₃.", "With spin–orbit coupling a gap in r²SCAN is usually too narrow, so it needn't be nearer the real one than the gap without."], "structure": {"cell": {"a": 8.477, "b": 4.042, "c": 8.686, "beta": 103.11}, "sites": [["Li", "2e", 0.087, 0.25, 0.0884], ["Sr", "2e", 0.187, 0.25, 0.7351], ["Bi", "2e", 0.6688, 0.25, 0.6674], ["S", "2e", 0.1082, 0.25, 0.37], ["S", "2e", 0.5683, 0.25, 0.3308], ["S", "2e", 0.7994, 0.25, 0.9937]], "relaxed_in": "r²SCAN", "starting_structure": "a calculated one from the Alexandria database"}, "values": {"sites": {"Li": {"Vzz_1e21_V_per_m2": 0.044, "asymmetry": 0.16, "isotope": "7Li", "quadrupole_coupling_size_MHz": 0.042, "highest_NQR_line_MHz": 0.021}, "Sr": {"Vzz_1e21_V_per_m2": 2.63, "asymmetry": 0.53, "isotope": "87Sr", "quadrupole_coupling_size_MHz": 19.4, "highest_NQR_line_MHz": 3.16}, "Bi": {"Vzz_1e21_V_per_m2": -11.7, "asymmetry": 0.43, "Vzz_axis": "towards a neighbouring S", "isotope": "209Bi", "quadrupole_coupling_size_MHz": 119, "highest_NQR_line_MHz": 19.5}, "S1": {"Vzz_1e21_V_per_m2": -6.71, "asymmetry": 0.01, "isotope": "33S", "quadrupole_coupling_size_MHz": 11.3, "highest_NQR_line_MHz": 5.63}, "S2": {"Vzz_1e21_V_per_m2": -1.52, "asymmetry": 0.32, "isotope": "33S", "quadrupole_coupling_size_MHz": 2.55, "highest_NQR_line_MHz": 1.29}, "S3": {"Vzz_1e21_V_per_m2": 6.37, "asymmetry": 0.26, "isotope": "33S", "quadrupole_coupling_size_MHz": 10.7, "highest_NQR_line_MHz": 5.41}}}, "ground_state": {"method": "r²SCAN", "program": "dft", "energy_above_hull_meV_per_atom": 34, "magnetic_order": "none"}, "notes_on_the_results": {"notes": ["By Löwdin's projections, Bi's p orbital along the axis of Vzz holds 0.73 electrons, and the two across it 0.69 each on average. These counts move charge from anions to cations, so they compare only between sites with like neighbours, and to about 0.03 electron. In our tests an imbalance of under 0.2 electron followed the gradient poorly."]}, "run_times": {"this_property": ["r²SCAN single point with electric field gradients (12 atoms, 144 k-points, 800 eV cutoff): 41 s on 4 vCPUs (Intel Xeon).", "r²SCAN single point (12 atoms, 144 k-points): 31 s on 4 vCPUs (Intel Xeon).", "Together these used 4.8 vCPU-minutes."]}}